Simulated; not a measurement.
{"formula": "NaMg2(SeO3)2(OH)", "space_group": "Pnma", "property": "relaxed structure and formation energy", "method": {"name": "r²SCAN", "program": "dft", "known_error": "On oxides and halides in our tests, it missed measured formation enthalpies by 0.07 eV per atom and volumes by 1% on average. Its competing phases and elements may have used any of our builds. Put on one zero, their energies agreed within 0.13 meV per atom in nine of ten, but about one magnetic run in fifty ended in another state."}, "notes": ["A learned potential took the relaxation's first steps, and DFT finished it. No distortion of lower symmetry was looked for, except any that an order of spins or orbitals brings, so the crystal may be unstable against one.", "The hull is built from a list of measured and predicted phases of these elements, in the same method. Most of those were relaxed by a learned potential and then loosely by DFT, which in a few left the potential's cell as it was.", "A label such as Mg1 counts that element's sites, in the structure's order.", "Our list of phases has no other structure of this formula, so none was compared.", "The gap in r²SCAN is typically 20 to 30% too narrow, by our tests."], "values": {"formation_energy_eV_per_atom": -1.779, "energy_above_hull_meV_per_atom": 0, "cohesive_energy_eV_per_atom": 4.22, "band_gap_eV": 5.07, "gap_is_direct": true, "least_direct_gap_eV": 5.07, "density_g_per_cm3": 3.44, "volume_Å3_per_atom": 12.72, "magnetic_order": "none", "dimensions_of_bonding": 3, "is_polar": false, "nearest_neighbours_Å": {"H–O": 0.96, "Se–O": 1.69, "Mg–O": 2.03, "Na–O": 2.29}, "neighbours": {"Na": "6 O (4 at 2.29 to 2.36 and 2 at 2.95 Å) [2 more O at 3.49 Å]", "Mg1": "6 O (2 at 2.03, 2 at 2.09 and 2 at 2.11 Å) [MgO₆ octahedron, angles 82 to 98°]", "Mg2": "6 O at 2.06 to 2.15 Å [MgO₆ octahedron, angles 72 to 106°]", "H": "1 O at 0.96 Å, facing 2 O at 2.57 Å (O–H···O 135°)", "Se1 and Se2": "3 O at 1.69 to 1.73 Å [SeO₃ trigonal pyramid]", "O1": "1 Se at 1.69 Å, 1 Mg at 2.06 Å and 1 Na at 2.30 Å", "O2": "1 H at 0.96 Å and 3 Mg (2 at 2.03 and 1 at 2.08 Å)", "O3": "1 Se at 1.73 Å, 2 Mg at 2.11 Å and 1 Na at 2.36 Å", "O4": "1 Se at 1.71 Å and 2 Mg at 2.09 and 2.13 Å", "O5": "1 Se at 1.70 Å, 1 Mg at 2.15 Å and 2 Na at 2.29 and 2.95 Å"}, "shortest_distances_of_other_pairs_Å": {"Mg–Mg": 3.02, "Na–Se": 3.1, "Na–Mg": 3.36}, "lowest_mixture_of_other_formulas": [{"formula": "MgSeO3", "space_group": "C2/c", "share_of_atoms": 0.577, "formation_energy_eV_per_atom": -1.79, "structure_is_by_analogy": true}, {"formula": "Na2SeO3", "space_group": "P2_1/c", "share_of_atoms": 0.231, "formation_energy_eV_per_atom": -1.573, "structure_is_from": "the Materials Project"}, {"formula": "Mg(OH)2", "space_group": "P-3m1", "share_of_atoms": 0.192, "formation_energy_eV_per_atom": -1.871, "structure_is_from": "the Materials Project"}], "energy_above_that_mixture_meV_per_atom": -24}, "structure": {"cell": {"a": 13.232, "b": 6.049, "c": 8.265}, "sites": [["Na", "4c", 0.2502, 0.25, 0.3737], ["Mg", "4a", 0, 0, 0], ["Mg", "4c", 0.1131, 0.25, 0.7162], ["H", "4c", 0.1599, 0.25, 0.0328], ["Se", "4c", 0.3287, 0.25, 0.7269], ["Se", "4c", 0.4724, 0.25, 0.1199], ["O", "4c", 0.0871, 0.25, 0.47], ["O", "4c", 0.1001, 0.25, 0.9665], ["O", "4c", 0.3927, 0.25, 0.5446], ["O", "8d", 0.0182, 0.5303, 0.7494], ["O", "8d", 0.244, 0.0422, 0.697]], "relaxed_in": "r²SCAN", "before_relaxation": {"source": "a calculated one from the Materials Project", "space_group": "Pnma", "cell": {"a": 13.533, "b": 6.178, "c": 8.378}, "sites": [["Na", "4c", 0.2491, 0.25, 0.3694], ["Mg", "4a", 0, 0, 0], ["Mg", "4c", 0.1123, 0.25, 0.7137], ["H", "4c", 0.1554, 0.25, 0.0281], ["Se", "4c", 0.3273, 0.25, 0.726], ["Se", "4c", 0.4729, 0.25, 0.1199], ["O", "4c", 0.0872, 0.25, 0.4692], ["O", "4c", 0.0959, 0.25, 0.9627], ["O", "4c", 0.3903, 0.25, 0.5427], ["O", "8d", 0.0188, 0.531, 0.7494], ["O", "8d", 0.2427, 0.0438, 0.6985]]}}, "notes_on_the_results": {"notes": ["Through its 6 O, Na shares faces with 1 Mg and 1 Se, and corners with 4 Na (Na–O–Na 155°), 4 Mg and 3 Se. Through its 6 O, Mg1 shares edges with 4 Mg, and corners with 2 Na and 4 Se. Through its 6 O, Mg2 shares a face with 1 Na, edges with 2 Mg and 1 Se, and corners with 2 Na and 3 Se. Through its 3 O, Se1 shares a face with 1 Na, an edge with 1 Mg, and corners with 2 Na and 2 Mg. Through its 3 O, Se2 shares corners with 1 Na and 5 Mg.", "The formation energy is relative to bcc Na, hcp Mg, H₂ molecules, trigonal Se and O₂ molecules.", "The relaxed crystal is itself among the listed phases, one from the Materials Project, and the Materials Project or the COD lists a sample in its space group.", "No moments survive from a start with parallel spins.", "The band gap is direct, at Γ."]}, "run_times": {"relaxation_and_ground_state": ["The learned potential PET-MAD, first guess at the structure, which DFT may not use (52 atoms): 17 s on 4 vCPUs (AMD EPYC).", "r²SCAN single point, 2 runs (52 atoms): 18 s (60 k-points) and 19 s (18 k-points, spin-polarised) on 16 vCPUs (AMD EPYC).", "r²SCAN relaxation (52 atoms, 18 k-points, 6 steps): 16 s on 16 vCPUs (AMD EPYC).", "r²SCAN single point with band energies, 2 runs (52 atoms, 18 k-points): 12 s (bands at 8 k-points) and 24 s (bands at 36 k-points) on 16 vCPUs (AMD EPYC).", "Together these used 25 vCPU-minutes."]}}